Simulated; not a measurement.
{"formula": "C5H8NO4Tl", "space_group": "P2_1", "property": "electric field gradients and quadrupole couplings", "method": {"name": "r²SCAN+rVV10", "program": "dft", "known_error": "In our tests on 74 crystals, 83 quadrupole couplings of various elements lay typically 10% from the measured ones, and within 25% four times in five, though small ones can be far off."}, "notes": ["The gradients are for atoms at rest. Vzz is the tensor's principal value of largest size. A coupling is the size of eQVzz/h, for the isotope's tabulated quadrupole moment Q (Stone, IAEA, INDC(NDS)-0833, 2021). A site's number counts its element's sites in the structure's order.", "Spin–orbit coupling is left out, which can move the gradients at and beside Tl. In our tests it moved some heavy elements' by next to nothing, and Bi's in Bi₂Se₃ by over half.", "We haven't compared a gradient at Tl1 and Tl2 with measurement, so the known error doesn't cover it.", "Our tests had no ²H, and no ¹⁴N in a molecule. Where water or a CH₃, NH₃ or NH₄ group turns, a measured coupling is an average, and can be far smaller.", "The remaining notes are on the crystal's structure and ground state.", "The gap in r²SCAN+rVV10 is typically 20 to 30% too narrow, by our tests.", "With spin–orbit coupling a gap in r²SCAN+rVV10 is usually too narrow, so it needn't be nearer the real one than the gap without."], "caution": "Some of these results are doubtful; see the notes after them.", "structure": {"cell": {"a": 9.367, "b": 5.289, "c": 15.175, "beta": 104.97}, "sites": [["Tl", "2a", 0.1764, -0.0088, 0.0808], ["Tl", "2a", 0.3138, 0.5004, 0.9097], ["C", "2a", 0.0057, 0.4873, 0.2265], ["C", "2a", 0.0121, 0.7448, 0.2719], ["C", "2a", 0.0485, 0.9915, 0.8767], ["C", "2a", 0.0674, 0.7286, 0.3754], ["C", "2a", 0.226, 0.6287, 0.4045], ["C", "2a", 0.2895, 0.6764, 0.6245], ["C", "2a", 0.4395, 0.8018, 0.6322], ["C", "2a", 0.4509, 0.9975, 0.7877], ["C", "2a", 0.473, 0.3322, 0.2686], ["C", "2a", 0.4753, 0.4975, 0.1104], ["O", "2a", 0.0581, 0.7814, 0.9175], ["O", "2a", 0.0816, 0.1994, 0.9175], ["O", "2a", 0.1742, 0.8061, 0.5916], ["O", "2a", 0.2474, 0.3961, 0.4134], ["O", "2a", 0.2889, 0.455, 0.6528], ["O", "2a", 0.3264, 0.795, 0.4145], ["O", "2a", 0.3378, 0.457, 0.0838], ["O", "2a", 0.4441, 0.0444, 0.9427], ["N", "2a", 0.0648, 0.9827, 0.4166], ["N", "2a", 0.419, 0.0479, 0.5833], ["H", "2a", 0.0059, 0.1061, 0.5986], ["H", "2a", 0.0399, 0.5637, 0.5971], ["H", "2a", 0.0669, 0.8589, 0.7482], ["H", "2a", 0.0836, 0.8729, 0.2459], ["H", "2a", 0.0983, 0.3292, 0.7443], ["H", "2a", 0.1043, 0.9614, 0.4866], ["H", "2a", 0.1141, 0.3952, 0.2433], ["H", "2a", 0.1343, 0.1127, 0.3976], ["H", "2a", 0.3354, 0.9415, 0.7784], ["H", "2a", 0.3671, 0.0156, 0.5158], ["H", "2a", 0.3578, 0.1764, 0.6098], ["H", "2a", 0.3635, 0.407, 0.2667], ["H", "2a", 0.4468, 0.1953, 0.7652], ["H", "2a", 0.4562, 0.142, 0.2395], ["H", "2a", 0.4787, 0.6345, 0.4148], ["H", "2a", 0.5033, 0.6813, 0.598]], "relaxed_in": "r²SCAN+rVV10", "starting_structure": "a measured one from the Crystallography Open Database"}, "values": {"sites": {"Tl1": {"Vzz_1e21_V_per_m2": -14.6, "asymmetry": 0.36}, "Tl2": {"Vzz_1e21_V_per_m2": -14.5, "asymmetry": 0.02}, "C1": {"Vzz_1e21_V_per_m2": 0.49, "asymmetry": 0.58}, "C2": {"Vzz_1e21_V_per_m2": 0.96, "asymmetry": 0.9}, "C3": {"Vzz_1e21_V_per_m2": 3.97, "asymmetry": 0.3}, "C4": {"Vzz_1e21_V_per_m2": 3.52, "asymmetry": 0.16}, "C5": {"Vzz_1e21_V_per_m2": 3.8, "asymmetry": 0.24}, "C6": {"Vzz_1e21_V_per_m2": 3.86, "asymmetry": 0.28}, "C7": {"Vzz_1e21_V_per_m2": 3.46, "asymmetry": 0.21}, "C8": {"Vzz_1e21_V_per_m2": -0.51, "asymmetry": 0.99}, "C9": {"Vzz_1e21_V_per_m2": 1.02, "asymmetry": 0.76}, "C10": {"Vzz_1e21_V_per_m2": 3.89, "asymmetry": 0.28}, "O1": {"Vzz_1e21_V_per_m2": -12.2, "asymmetry": 0.52, "isotope": "17O", "quadrupole_coupling_size_MHz": 7.56, "highest_NQR_line_MHz": 2.16}, "O2": {"Vzz_1e21_V_per_m2": -12.5, "asymmetry": 0.43, "isotope": "17O", "quadrupole_coupling_size_MHz": 7.76, "highest_NQR_line_MHz": 2.25}, "O3": {"Vzz_1e21_V_per_m2": -12.1, "asymmetry": 0.62, "isotope": "17O", "quadrupole_coupling_size_MHz": 7.5, "highest_NQR_line_MHz": 2.11}, "O4": {"Vzz_1e21_V_per_m2": -13.4, "asymmetry": 0.4, "isotope": "17O", "quadrupole_coupling_size_MHz": 8.33, "highest_NQR_line_MHz": 2.42}, "O5": {"Vzz_1e21_V_per_m2": -13.2, "asymmetry": 0.42, "isotope": "17O", "quadrupole_coupling_size_MHz": 8.19, "highest_NQR_line_MHz": 2.38}, "O6": {"Vzz_1e21_V_per_m2": -11.9, "asymmetry": 0.62, "isotope": "17O", "quadrupole_coupling_size_MHz": 7.39, "highest_NQR_line_MHz": 2.08}, "O7": {"Vzz_1e21_V_per_m2": -11.8, "asymmetry": 0.54, "isotope": "17O", "quadrupole_coupling_size_MHz": 7.29, "highest_NQR_line_MHz": 2.08}, "O8": {"Vzz_1e21_V_per_m2": -12.6, "asymmetry": 0.48, "isotope": "17O", "quadrupole_coupling_size_MHz": 7.8, "highest_NQR_line_MHz": 2.25}, "N1": {"Vzz_1e21_V_per_m2": 2.46, "asymmetry": 0.2, "Vzz_axis": "towards a neighbouring C", "isotope": "14N", "quadrupole_coupling_size_MHz": 1.22, "highest_NQR_line_MHz": 0.974}, "N2": {"Vzz_1e21_V_per_m2": 2.58, "asymmetry": 0.61, "Vzz_axis": "towards a neighbouring C", "isotope": "14N", "quadrupole_coupling_size_MHz": 1.27, "highest_NQR_line_MHz": 1.15}, "H1": {"Vzz_1e21_V_per_m2": 2.65, "asymmetry": 0.07, "isotope": "2H", "quadrupole_coupling_size_MHz": 0.183, "highest_NQR_line_MHz": 0.14}, "H2": {"Vzz_1e21_V_per_m2": 2.51, "asymmetry": 0.02, "isotope": "2H", "quadrupole_coupling_size_MHz": 0.174, "highest_NQR_line_MHz": 0.131}, "H3": {"Vzz_1e21_V_per_m2": 2.7, "asymmetry": 0.03, "isotope": "2H", "quadrupole_coupling_size_MHz": 0.186, "highest_NQR_line_MHz": 0.141}, "H4": {"Vzz_1e21_V_per_m2": 2.71, "asymmetry": 0.04, "isotope": "2H", "quadrupole_coupling_size_MHz": 0.187, "highest_NQR_line_MHz": 0.142}, "H5": {"Vzz_1e21_V_per_m2": 2.67, "asymmetry": 0.04, "isotope": "2H", "quadrupole_coupling_size_MHz": 0.184, "highest_NQR_line_MHz": 0.14}, "H6": {"Vzz_1e21_V_per_m2": 2.58, "asymmetry": 0.02, "isotope": "2H", "quadrupole_coupling_size_MHz": 0.178, "highest_NQR_line_MHz": 0.135}, "H7": {"Vzz_1e21_V_per_m2": 2.72, "asymmetry": 0.04, "isotope": "2H", "quadrupole_coupling_size_MHz": 0.188, "highest_NQR_line_MHz": 0.143}, "H8": {"Vzz_1e21_V_per_m2": 2.59, "asymmetry": 0.01, "isotope": "2H", "quadrupole_coupling_size_MHz": 0.179, "highest_NQR_line_MHz": 0.135}, "H9": {"Vzz_1e21_V_per_m2": 2.74, "asymmetry": 0.05, "isotope": "2H", "quadrupole_coupling_size_MHz": 0.189, "highest_NQR_line_MHz": 0.144}, "H10": {"Vzz_1e21_V_per_m2": 2.87, "asymmetry": 0.02, "isotope": "2H", "quadrupole_coupling_size_MHz": 0.198, "highest_NQR_line_MHz": 0.15}, "H11": {"Vzz_1e21_V_per_m2": 2.63, "asymmetry": 0.06, "isotope": "2H", "quadrupole_coupling_size_MHz": 0.182, "highest_NQR_line_MHz": 0.139}, "H12": {"Vzz_1e21_V_per_m2": 2.77, "asymmetry": 0.01, "isotope": "2H", "quadrupole_coupling_size_MHz": 0.191, "highest_NQR_line_MHz": 0.144}, "H13": {"Vzz_1e21_V_per_m2": 2.63, "asymmetry": 0.05, "isotope": "2H", "quadrupole_coupling_size_MHz": 0.182, "highest_NQR_line_MHz": 0.139}, "H14": {"Vzz_1e21_V_per_m2": 2.74, "asymmetry": 0.03, "isotope": "2H", "quadrupole_coupling_size_MHz": 0.19, "highest_NQR_line_MHz": 0.144}, "H15": {"Vzz_1e21_V_per_m2": 2.02, "asymmetry": 0.04, "isotope": "2H", "quadrupole_coupling_size_MHz": 0.139, "highest_NQR_line_MHz": 0.106}, "H16": {"Vzz_1e21_V_per_m2": 2.66, "asymmetry": 0.07, "isotope": "2H", "quadrupole_coupling_size_MHz": 0.184, "highest_NQR_line_MHz": 0.141}}}, "ground_state": {"method": "r²SCAN+rVV10", "program": "dft", "energy_above_hull_meV_per_atom": 94, "magnetic_order": "none"}, "notes_on_the_results": {"notes": ["By Löwdin's projections, N1's p orbital along the axis of Vzz holds 1.26 electrons, and the two across it 1.42 each on average; N2's p orbital along the axis of Vzz holds 1.27 electrons, and the two across it 1.42 each on average. These counts move charge from anions to cations, so they compare only between sites with like neighbours, and to about 0.03 electron. In our tests an imbalance of under 0.2 electron followed the gradient poorly.", "Where the asymmetry is near 1, Vzz's sign and axis say little.", "The remaining notes are on the crystal's structure and ground state.", "The ground state's band edges weren't searched for again with spin–orbit coupling, so its gap with that may be too wide."]}, "run_times": {"this_property": ["r²SCAN+rVV10 single point with electric field gradients (76 atoms, 60 k-points): 30 s on 16 vCPUs (AMD EPYC).", "r²SCAN+rVV10 single point (76 atoms, 60 k-points): 69 s on 16 vCPUs (AMD EPYC).", "Together these used 26 vCPU-minutes."]}}